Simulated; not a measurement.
{"formula": "MgZn2Fe3O8", "space_group": "R-3m", "property": "magnetic moments under pressure", "method": {"name": "r²SCAN+U (U = 2.5 eV on Fe), from cells of slightly less and more volume with the shape and atoms relaxed, at 0 K", "program": "dft", "known_error": "In our tests of r²SCAN on three strongly magnetic metals, the net moment's fall with pressure was within 12% of the measured one in two of them, but three times too small in YFe₂, and in 29 crystals whose d ln m/d ln V was 1 or more, another meta-GGA found no magnetic order in half, and typically differed by a factor of two in the rest."}, "notes": ["The remaining notes are on the crystal's structure and ground state.", "r²SCAN+U can choose the wrong magnetic order, or give one to a crystal that really has none."], "caution": "Some of these results are doubtful; see the notes after them.", "structure": {"cell": {"a": 5.941, "c": 14.58}, "sites": [["Mg", "3a", 0, 0, 0], ["Zn", "6c", 0, 0, 0.3797], ["Fe", "9d", 0.5, 0, 0.5], ["O", "6c", 0, 0, 0.2429], ["O", "18h", 0.1534, 0.8466, 0.0907]], "relaxed_in": "r²SCAN+U (U = 2.5 eV on Fe)", "starting_structure": "a guess, made by putting other elements into another crystal's structure, and relaxing or resizing it with learned potentials"}, "values": {"log_moment_slope_with_log_volume": 0.03, "hydrostatic_bulk_modulus_GPa": 174}, "ground_state": {"method": "r²SCAN+U", "program": "dft", "energy_above_hull_meV_per_atom": 26, "magnetic_order": "antiferromagnetic"}, "notes_on_the_results": {"notes": ["With 2% less and more volume (steps of 0.02 in ln V), and the shape and atoms relaxed, in the same magnetic order, the pressure changes by +3.62 and −3.32 GPa, which is a bulk modulus of 174 GPa. Each 1% of volume changes a by 0.32% and c by 0.37%.", "The integral of the spin density's size, which is 1.00 μB per atom, changes by −0.06% when squeezed and by +0.06% when stretched, so d ln m/d ln V is 0.03.", "Its elastic constants didn't settle whether the structure is mechanically stable, and these results are for it with its symmetry kept.", "The remaining notes are on the crystal's structure and ground state.", "The ground state's Fermi level lies about 0.2 eV below a gap of about 1.5 eV, with 2 holes between them for every 28 atoms.", "The crystal comes out as a metal with its U, which suits insulators: a U favours moments, and an order of charges or orbitals that would open a gap can be missed."]}, "run_times": {"this_property": ["r²SCAN+U relaxation in a fixed cell, 5 runs (28 atoms, 338 k-points, spin-polarised): from 31 s (1 step) to 80 s (4 steps) on 16 vCPUs (Intel Xeon), summing to 4.9 min."]}}